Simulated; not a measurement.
{"formula": "ScFe4Al8", "space_group": "I4/mmm", "property": "phonon spectrum", "method": {"name": "harmonic phonons by finite displacements in r²SCAN", "program": "The DFT code for the forces and phonopy 4.13 for the interpolation, with our own scripts for the force constants and sums", "known_error": "In our tests on crystals that r²SCAN makes magnetic metals, the highest optical frequency at Γ, without any longitudinal shift, was typically 4% from the measured one and at worst 19% (12 crystals), but it gave a stable ferromagnet (hcp Co) a large imaginary mode in two programs."}, "notes": ["The force constants are from frozen waves at 8 distinct wavevectors, on a superlattice that is at least 17 Å across.", "The electrons are smeared by 0.15 eV, which weakens any anomaly that comes from the Fermi surface.", "The sums over the modes are given whether or not the crystal survives to each temperature, and leave out anharmonicity, thermal expansion, the electrons' part and the spins' part.", "The k-points can move a metal's low modes far: in our tests a denser mesh raised one by half in one metal, and made a large imaginary one real in another.", "An instability that the Fermi surface causes between the calculated wavevectors could be missed, as could a weak one to a uniform strain.", "The Debye temperature is that of a Debye spectrum with the same mean frequency, and can lie far from the usual one, which rests on the sound waves.", "The dispersion's lines are in the reciprocal axes of the conventional cell, and run from Γ up to the wave that doubles the primitive cell. A point with * is interpolated, which is least sure for the lowest branches, and can make a real mode imaginary.", "Wavevectors q are in the reciprocal axes of the conventional cell. After ≡ comes the shortest equivalent one.", "The remaining notes are on the crystal's structure and ground state.", "r²SCAN can give a metal moments that are too large, or that the real one lacks, and can choose the wrong order."], "structure": {"cell": {"a": 8.609, "c": 4.97}, "sites": [["Sc", "2a", 0, 0, 0], ["Fe", "8f", 0.25, 0.25, 0.25], ["Al", "8i", 0.3375, 0, 0], ["Al", "8j", 0.2815, 0.5, 0]], "relaxed_in": "r²SCAN", "starting_structure": "a calculated one from the Materials Project"}, "values": {"has_imaginary_modes": false, "highest_frequency_cm-1": 442, "optical_frequencies_at_gamma_cm-1": [154, 154, 160, 179, 181, 181, 181, 187, 216, 220, 224, 225, 225, 247, 251, 251, 260, 260, 274, 276, 281, 287, 287, 288, 301, 303, 332, 341, 341, 352, 352, 360, 364, 397, 414, 414], "frequencies_at_zone_boundary_cm-1": {"q = (1/2, 1/2, 0)": [94, 110, 132, 135, 145, 157, 167, 175, 177, 183, 186, 197, 201, 212, 229, 237, 246, 248, 248, 251, 252, 254, 254, 272, 280, 296, 303, 318, 319, 324, 344, 352, 355, 355, 356, 357, 393, 406, 421], "q = (0, 0, 1) ≡ (1, 0, 0)": [109, 109, 122, 135, 140, 140, 156, 182, 203, 203, 203, 205, 205, 222, 222, 227, 235, 235, 255, 260, 268, 268, 279, 279, 280, 285, 286, 313, 313, 318, 319, 353, 360, 360, 360, 376, 378, 378, 442], "q = (1/2, 0, 1/2)": [130, 134, 138, 157, 164, 170, 171, 190, 192, 204, 205, 214, 217, 223, 229, 236, 237, 252, 254, 257, 268, 277, 278, 280, 281, 292, 299, 300, 313, 321, 326, 328, 337, 341, 344, 352, 399, 400, 422]}, "dispersion_cm-1": {"(ζ, 0, 0)": {"ζ = 0": [0, 0, 0, 154, 154, 160, 179, 181, 181, 181, 187, 216, 220, 224, 225, 225, 247, 251, 251, 260, 260, 274, 276, 281, 287, 287, 288, 301, 303, 332, 341, 341, 352, 352, 360, 364, 397, 414, 414], "ζ = 1/2*": [72, 79, 131, 146, 146, 148, 168, 178, 184, 189, 191, 195, 214, 214, 224, 236, 241, 247, 248, 253, 257, 264, 270, 281, 281, 288, 299, 302, 321, 327, 337, 350, 354, 354, 357, 361, 394, 397, 429], "ζ = 1": [109, 109, 122, 135, 140, 140, 156, 182, 203, 203, 203, 205, 205, 222, 222, 227, 235, 235, 255, 260, 268, 268, 279, 279, 280, 285, 286, 313, 313, 318, 319, 353, 360, 360, 360, 376, 378, 378, 442]}, "(ζ, ζ, 0)": {"ζ = 0": [0, 0, 0, 154, 154, 160, 179, 181, 181, 181, 187, 216, 220, 224, 225, 225, 247, 251, 251, 260, 260, 274, 276, 281, 287, 287, 288, 301, 303, 332, 341, 341, 352, 352, 360, 364, 397, 414, 414], "ζ = 1/4*": [53, 71, 97, 141, 151, 152, 176, 177, 182, 187, 192, 207, 210, 217, 225, 233, 242, 247, 249, 254, 257, 269, 271, 277, 279, 289, 293, 313, 316, 327, 339, 347, 353, 353, 359, 361, 396, 410, 418], "ζ = 1/2": [94, 110, 132, 135, 145, 157, 167, 175, 177, 183, 186, 197, 201, 212, 229, 237, 246, 248, 248, 251, 252, 254, 254, 272, 280, 296, 303, 318, 319, 324, 344, 352, 355, 355, 356, 357, 393, 406, 421]}, "(0, 0, ζ)": {"ζ = 0": [0, 0, 0, 154, 154, 160, 179, 181, 181, 181, 187, 216, 220, 224, 225, 225, 247, 251, 251, 260, 260, 274, 276, 281, 287, 287, 288, 301, 303, 332, 341, 341, 352, 352, 360, 364, 397, 414, 414], "ζ = 1/2*": [129, 129, 152, 152, 153, 158, 172, 176, 192, 208, 208, 218, 229, 232, 232, 244, 244, 249, 253, 259, 271, 271, 280, 280, 282, 287, 300, 301, 323, 324, 324, 325, 339, 339, 339, 355, 398, 398, 417], "ζ = 1": [109, 109, 122, 135, 140, 140, 156, 182, 203, 203, 203, 205, 205, 222, 222, 227, 235, 235, 255, 260, 268, 268, 279, 279, 280, 285, 286, 313, 313, 318, 319, 353, 360, 360, 360, 376, 378, 378, 442]}}, "density_of_states": {"bin_width_cm-1": 25, "percent_of_modes": [0, 0, 0, 1, 2, 6, 8, 9, 9, 11, 11, 11, 7, 10, 6, 3, 3, 1]}, "mean_frequency_cm-1": 257, "mean_frequency_by_element_cm-1": {"Sc": 186, "Fe": 226, "Al": 282}, "debye_temperature_of_the_mean_frequency_K": 494, "widest_gap_cm-1": 0, "zero_point_energy_meV_per_atom": 47.9, "vibrational_free_energy_meV_per_atom": {"50 K": 48, "100 K": 47, "200 K": 37, "298 K": 18, "600 K": -81, "1000 K": -270}, "vibrational_entropy_J_per_K_mol_atoms": {"50 K": 0.7, "100 K": 4.4, "200 K": 14.5, "298 K": 22.6, "600 K": 38.8, "1000 K": 51.3}, "isochoric_heat_capacity_J_per_K_mol_atoms": {"50 K": 2.2, "100 K": 9.7, "200 K": 18.7, "298 K": 21.8, "600 K": 24.1, "1000 K": 24.6}, "isochoric_specific_heat_at_298_K_J_per_g_K": 0.585, "mean_on_site_force_constant_N_per_m": {"Sc": 101, "Fe": 182, "Al": 137}, "rms_displacement_along_one_axis_at_298_K_Å": {"Sc": 0.08, "Fe": 0.063, "Al": 0.074}, "rms_displacement_along_one_axis_at_0_K_Å": {"Sc": 0.047, "Fe": 0.039, "Al": 0.05}, "rms_displacement_by_axis_at_298_K_Å": {"Sc": {"c": 0.078, "perpendicular to c": 0.08}, "Fe": {"c": 0.061, "perpendicular to c": 0.063}, "Al": {"c": 0.077, "perpendicular to c": 0.073}}}, "ground_state": {"method": "r²SCAN", "program": "dft", "energy_above_hull_meV_per_atom": 0, "magnetic_order": "ferromagnetic"}, "notes_on_the_results": {"notes": ["The zone's boundary is listed only where a wave doubles the cell. The softest mode there has 47% of its kinetic energy on Fe, 42% on Al and 11% on Sc, and moves the atoms mostly along c. Fe moves furthest.", "The spectrum has no gap wider than 6 cm⁻¹.", "The forces are those of its calculated ferromagnetic order at 0 K."]}, "run_times": {"this_property": ["r²SCAN single point, 63 runs (spin-polarised): from 12 s (13 atoms, 648 k-points) to 23 min (78 atoms, 108 k-points) on 16 vCPUs, summing to 7.1 h.", "phonopy, phonon spectrum and thermal properties from given force constants (13 atoms): 3 s on 4 vCPUs (AMD EPYC).", "phonopy, phonon density of states from given force constants (13 atoms): 2 s on 4 vCPUs (AMD EPYC).", "phonopy, phonon dispersion from given force constants (13 atoms): 1 s on 4 vCPUs (AMD EPYC).", "Together these used 113 vCPU-hours."]}}